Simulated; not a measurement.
{"step": "RuCp2* + H* → Ru(Cp)* + CpH*", "covered_by": "H*, 26 in the cell, or 16.1 a nm²", "abbreviations": {"CpH": "cyclopentadiene, C5H6", "Cp": "cyclopentadienyl, C5H5"}, "face": "RuAl(100)", "about": "Part of a network of reactions for the thermal atomic layer deposition of RuAl on itself. The slab was cut from the crystal at rev-vdW-DF2's lattice (a = 2.993 Å), and is 8.8 Å thick, with its lowest 57% of atoms held and Al outermost. In rev-vdW-DF2 it had the lowest surface energy of 8 endings of 5 low-index faces that aren't polar, each in its smallest cell, at chemical potentials midway between those of the film's equilibria with its two neighbouring solids. In rev-vdW-DF2's tests of this slab with Cl, CO and an adatom, a finer k-mesh than the energies' moved an energy of adsorption by up to 0.02 eV (0.9%), a wider cell (where the site was the same) by 0.02 eV (0.9%), and more held layers by 0.02 eV (1.2%), where the percentages are of those energies' mean size.", "method": "Plane-wave PAW DFT in our DFT code. rev-vdW-DF2 made the structures and vibrations, from starts that learned potentials proposed, and r²SCAN+rVV10, optB88-vdW and RPBE are single points on those structures. optB88-vdW is close kin to rev-vdW-DF2, so their agreement shows little. RPBE has no dispersion, so it binds large fragments too weakly, to the slab and to each other. A star marks what is adsorbed. Energies are electronic, with no zero-point energy unless they say so. PET-MAD ran with D3 dispersion. The slab is Al72Ru54, with its lowest 72 atoms held, in a cell of 1.61 nm² by 30 Å, with a dipole correction. Its k-mesh is 2×2 shifted for structures and 3×3 for energies, which are extrapolated from a Gaussian smearing of 0.2 eV. Each energy had a search for lower electronic states. rev-vdW-DF2's also tested for a magnet, and the other methods have spin only where it found one. In a bond or a structure the slab's atoms are marked (s) and the layer's (l), and z is from the slab's highest atom under the layer alone. Atoms count as bonded within 1.22 times the sum of their covalent radii plus 0.1 Å, and hollows of different stacking aren't told apart. Wavenumbers are with the slab held still, so by the reduced mass the stretch of a bond to one of its atoms is too low, by up to about half where that atom is much the lighter. The layer is held still too, so the stretch of a heavy atom's bond to one of its light atoms can be several times too low. The layer's copies are spectators, and whatever the equation names is added to them. Every structure has that same count, which stay whole on the slab but are arranged anew, and its energy is taken against the layer alone, as its own search arranged it, which needn't be the lowest way. What is added can squeeze the spectators into the rest of a small cell, which can cost more than on a wide face at this coverage. Only a metal atom that is added, bare or in a complex, may bond to spectators, and not if one of its ligands is their like. Any other bond to one counts as another species, and so as another step. Whether such a layer would form, or last at a process's temperature, isn't tested here. Each reactant and product is at its lowest found, in a cell of its own with the whole layer. But RuCp2* was sought by landing the free molecule, so a lower form may lie behind a barrier. A path may pass through such a form, and the values still count from the given one.", "the_layer_alone_in_rev-vdW-DF2": {"copies_by_their_bonds": {"H to 1 Ru": 15, "H to 1 Al": 11}}, "search": "The learned potential PET-MAD began 64 scans, and refined the lowest. DFT tried 3 of its lowest paths, and a lower one may exist. Moves between sites, of the spectators too, are taken to be faster than the step.", "known_errors": ["Against 15 barriers of small molecules on Ru, Rh, Ir and NiAl, derived from measurements (three are those of functionals that match molecular beams, one of them RPBE), the mean absolute error was 0.41 eV (46% of the mean size) in rev-vdW-DF2, 0.50 (55%) in r²SCAN+rVV10, 0.35 (39%) in optB88-vdW and 0.16 (18%) in RPBE. On average rev-vdW-DF2 put the 7 from the gas 0.56 eV (77%) too low, the 5 splittings on the surface 0.29 eV (31%) too low and the 3 recombinations 0.28 eV (22%) too high. In rev-vdW-DF2, 29 differences between them of over 0.2 eV (0.87 on average) were 58% off, and 86% had the right sign. So rev-vdW-DF2 missed our pass mark (0.2 eV and 25%, with differences under 50% off and 85% right in sign). RPBE met it. Trends between faces are barely tested. No measured case had a halogen, a precursor or a large ligand, or was on Mo or a silicide.", "In all 26 whole reactions that were checked against tabulated enthalpies (of metal halides, carbonyls and RuO₄), all four methods put the way from the gaseous precursor to the film too far uphill, by a mean 1.6 to 1.9 eV a molecule (47% to 57% of the mean size). Their spread doesn't show this error, and how it's shared among the steps is unknown.", "That check is of clean faces. Among spectators only two values were checked, water's binding among O on Ru and CO's barrier to burning among O on Rh (with 0.44 of a layer, against the measured 0.5), and the mean absolute error was 0.18 eV (20% of the mean size) in rev-vdW-DF2, 0.33 (37%) in r²SCAN+rVV10, 0.18 (21%) in optB88-vdW and 0.27 (30%) in RPBE. These are too few for a pass.", "A lower arrangement may exist. A fragment that is no step's reactant has seldom had such a start.", "Of 161 random states and tops on covered faces, a search twice as long from another seed found one lower by over 0.1 eV for 29 (18%), by 1.12 eV at most, and only a higher one for 25. It found one for 1 of the 2 that had none.", "In 14 random cases with no spin in the narrower cells, VASP's r²SCAN+rVV10 gave the saddles' heights over their two ends within 0.008 eV of this program's on average (1.0% of their mean size), and 0.04 eV at worst."], "outcome": "The top is a saddle that was converged on DFT's forces, with a negative curvature along its mode. DFT relaxations from its two sides gave the structures before and after it. Those could stop at 0.05 eV/Å, so either may be a shelf and no true minimum. It's the highest point of a path of several stages, not all of which DFT followed. The reactants are still whole on both sides of this saddle, so it only changes how they're bound. ", "top_above_the_reactants_eV": {"covered": {"rev-vdW-DF2": 1.58, "r²SCAN+rVV10": 1.56, "optB88-vdW": 1.59, "RPBE": 1.83, "range": "0.27 eV, 16% of their mean size (0.03 eV without RPBE)"}}, "rates": {"about": "By transition-state theory, at kT/h over the highest in free energy of the top and the two sides, with no tunnelling, diffusion or count of equivalent paths. Where two fragments meet, a constant is per site, and is to be multiplied by both coverages. The adsorbate's atoms vibrate harmonically on a rigid slab, with imaginary modes and those under 50 cm⁻¹ raised to that, which understates the entropy of what is loosely bound. They leave out the layer's own vibrations and the entropy of its arrangements. The products apart have no energy here, so no rise to them is counted.", "°C": [200, 300, 400], "forward": {"rev-vdW-DF2_zero_point_change_to_the_top_eV": -0.16, "rev-vdW-DF2_prefactor_over_the_top_at_300_°C_per_s": "1.0e+12", "log10_rate_constant_per_s": {"rev-vdW-DF2": [-3.1, -0.4, 1.5], "r²SCAN+rVV10": [-2.9, -0.3, 1.6], "optB88-vdW": [-3.2, -0.5, 1.4], "RPBE": [-5.8, -2.7, -0.5], "range": [2.9, 2.4, 2.1], "range_without_RPBE": [0.3, 0.2, 0.2]}}}, "in_rev-vdW-DF2": {"apart": {"RuCp2*": "C to 1 Al", "H*": "H to 1 Ru"}, "along_the_path": {"before": {"eV_against_the_top_on_the_structures_mesh": -1.25, "parting_Ru1–C4_Å": 2.17, "forming_C10–H22_Å": 3.29, "bonded": "C to 1 Al; H to 1 Ru"}, "top": {"eV_against_the_top_on_the_structures_mesh": 0.0, "parting_Ru1–C4_Å": 2.3, "forming_C10–H22_Å": 2.56, "bonded": "C to 1 Al (×4); H to 1 Ru"}, "after": {"eV_against_the_top_on_the_structures_mesh": -0.51, "parting_Ru1–C4_Å": 2.53, "forming_C10–H22_Å": 2.81, "bonded": "C to 1 Al (×3); H to 1 Ru; Ru to a spectator's H"}}, "at_the_top": {"bonds_to_the_slab_Å": {"C2–Al(s)": [2.33], "C4–Al(s)": [2.07], "C6–Al(s)": [2.06], "C8–Al(s)": [2.15], "H22–Ru(s)": [1.66]}, "own_bonds_Å": {"Ru1–C4": 2.3, "C2–C4": 1.52, "Ru1–H5": 1.83, "C4–H5": 1.19, "Ru1–C6": 2.31, "C4–C6": 1.56, "Ru1–H7": 1.81, "C6–H7": 1.2, "C6–C8": 1.54, "C2–C10": 1.39, "C8–C10": 1.44, "Ru1–C12": 2.13, "Ru1–C14": 2.16, "C12–C14": 1.43, "Ru1–C16": 2.12, "C14–C16": 1.44, "Ru1–C18": 2.15, "C16–C18": 1.44, "Ru1–C20": 2.14, "C12–C20": 1.45, "C18–C20": 1.43}, "bader_charge_e": -1.78, "bader_charges_e": {"Ru1": 0.57, "C2": -0.36, "C4": -0.63, "C6": -0.63, "C8": -0.47, "C10": -0.07, "C12": -0.09, "C14": -0.08, "C16": -0.07, "C18": -0.07, "C20": -0.09}, "work_function_eV": {"the_layer_alone": 5.49, "with_it": 4.57}, "wavenumbers_cm-1": "73i 31 46 56 75 101 109 180 233 276 306 403 411 438 458 551 565 582 604 633 652 698 736 749 762 773 801 807 817 827 830 849 859 886 898 920 943 972 994 1006 1025 1038 1039 1069 1097 1224 1237 1314 1339 1342 1383 1404 1411 1445 1489 1810 2019 2085 3016 3051 3073 3132 3134 3143 3147 3154", "to_the_nearest_spectators_Å": ["H17–H(l) 2.36", "H17–H(l) 2.36", "H3–H(l) 2.39"]}}, "notes": ["RuCp2* is bound differently on the clean face (no bond to the slab), so the two faces' values are of unlike states.", "Some of the clean face's values are from a cell of another width.", "The clean face's top is no saddle."], "run_times": ["a search for a fragment's layers with the learned potential PET-MAD (164 atoms): 2,407 s on 16 vCPUs (Intel Xeon).", "anneals by molecular dynamics, and relaxations with a learned potential, and not DFT (152 atoms): 103 s on one shared H100.", "relaxations with a learned potential, and not DFT (152 atoms): 1 s on one shared H100.", "rev-vdW-DF2 relaxation of a slab in our DFT code, 4 runs (152 atoms): 57 to 400 s each on 16 vCPUs (AMD EPYC, Intel Xeon).", "rev-vdW-DF2 single point on a slab in our DFT code, with a search for lower electronic states, 4 runs (152 to 174 atoms): 43 to 366 s each on 16 vCPUs (AMD EPYC, Intel Xeon).", "a search for a fragment's poses with the learned potential PET-MAD (147 atoms): 1,067 s on 16 vCPUs (AMD EPYC).", "a search for a step's saddles with the learned potential PET-MAD, 3 runs (148 to 174 atoms): 1,319 to 8,808 s each on 16 vCPUs (AMD EPYC, Intel Xeon).", "a search for a fragment's poses among spectators with the learned potential PET-MAD (173 atoms): 867 s on 16 vCPUs (AMD EPYC).", "rev-vdW-DF2 search for a saddle and its ends in our DFT code, with the learned potential PET-MAD choosing the steps (174 atoms): 9,095 s on 16 vCPUs (Intel Xeon).", "r²SCAN+rVV10 single point on a slab in our DFT code, with a search for lower electronic states, 2 runs (152 to 174 atoms): 619 to 653 s each on 16 vCPUs (Intel Xeon).", "optB88-vdW single point on a slab in our DFT code, with a search for lower electronic states, 2 runs (152 to 174 atoms): 167 to 168 s each on 16 vCPUs (Intel Xeon).", "RPBE single point on a slab in our DFT code, with a search for lower electronic states, 2 runs (152 to 174 atoms): 80 to 95 s each on 16 vCPUs (AMD EPYC, Intel Xeon).", "rev-vdW-DF2 force constants of an adsorbate by finite differences in our DFT code, 4 runs (174 atoms): 965 to 2,425 s each on 16 vCPUs (AMD EPYC, Intel Xeon)."]}